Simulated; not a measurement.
{"formula": "Mn3(PO4)2", "space_group": "P2_1/c", "property": "magnetic ground state among collinear orders", "method": {"name": "r²SCAN+U (U = 1.7 eV on Mn)", "program": "dft", "known_error": "On oxides and halides with a U in our tests, it told rightly whether a magnet has a net moment or is an antiferromagnet in 158 of 184, missed measured ordered moments by 0.3 μB on average, and gave an order to 10 of 11 that really have none. Its competing phases and elements may have used one too. Put on one zero, their energies agreed within 0.13 meV per atom in nine of ten, but about one magnetic run in fifty ended in another state."}, "notes": ["The moments are spins alone, and a site's is that within a sphere whose radius is about 0.4 of its atom's shortest bond.", "A label such as Mn1 counts that element's sites, in the structure's order.", "In our tests on oxides of divalent Mn or Ni, the gap in r²SCAN with a U was mostly too narrow, by up to 1.8 eV."], "caution": "Some of these results are doubtful; see the notes after them.", "structure": {"cell": {"a": 5.254, "b": 6.685, "c": 9.979, "beta": 116.33}, "sites": [["Mn", "2a", 0, 0, 0], ["Mn", "4e", 0.2848, 0.1574, 0.3732], ["P", "4e", 0.3438, 0.6665, 0.3067], ["O", "4e", 0.1319, 0.7089, 0.1434], ["O", "4e", 0.2371, 0.0151, 0.8626], ["O", "4e", 0.3573, 0.1281, 0.1829], ["O", "4e", 0.3679, 0.6562, 0.9108]], "relaxed_in": "r²SCAN+U (U = 1.7 eV on Mn)", "starting_structure": "a measured one from the Crystallography Open Database"}, "values": {"magnetic_order": "ferrimagnetic", "kind_of_order_is_decided_in_this_method": false, "net_moment_μB_per_formula_unit": 5.0, "magnetisation_T": 0.37, "site_moments_μB": {"Mn1": -4.25, "Mn2": 4.2, "O4": 0.04}, "list_of_orders": [{"order": "spins opposed in all of the Mn1–Mn2 pairs at 3.29 Å, none of the Mn2–Mn2 pairs at 3.29 Å, half of the Mn1–Mn2 pairs at 3.50 Å and none at 4.10 Å", "energy_meV_per_magnetic_atom": -9.5}, {"order": "the ground state's order (spins opposed in all of the Mn1–Mn2 pairs at 3.29 Å, none of the Mn2–Mn2 pairs at 3.29 Å, all of the Mn1–Mn2 pairs at 3.50 Å and all at 4.10 Å)", "energy_meV_per_magnetic_atom": -9.3}, {"order": "spins opposed in all of the Mn1–Mn2 pairs at 3.29 Å, all of the Mn2–Mn2 pairs at 3.29 Å, all of the Mn1–Mn2 pairs at 3.50 Å and none at 4.10 Å", "energy_meV_per_magnetic_atom": -9.2}, {"order": "parallel spins", "energy_meV_per_magnetic_atom": 0}]}, "ground_state": {"method": "r²SCAN+U", "program": "dft", "energy_above_hull_meV_per_atom": 0}, "notes_on_the_results": {"notes": ["By their coarse meshes of k-points, the list's energies can be several meV off.", "The magnetic order is undecided, since the lowest states are too close to rank with confidence. One of them has opposed spins and no net moment, and the values are for another. Spins are opposed in all of the Mn1–Mn2 pairs at 3.28 Å and in none of the Mn2–Mn2 pairs at 3.30 Å.", "This is the lowest state found from 22 collinear starts. The list's distances and energies, per Mn, are from rougher runs with fewer k-points, on the structure relaxed from parallel spins. With the two compared states relaxed and with the full k-points, this state lies 9.5 meV per Mn below parallel spins. The gap depends on the order: in r²SCAN+U and on the same k-points, another state, with opposed spins and no net moment, has a gap that is 0.24 eV wider. The list leaves out further states, from −8.3 up."]}}